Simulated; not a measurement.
{"formula": "Mo2Fe", "space_group": "I4/mcm", "property": "magnetocrystalline anisotropy and orbital moments", "method": {"name": "r²SCAN with spin–orbit coupling, in the projected form, by second variation, summed by tetrahedra", "program": "dft", "known_error": "On 20 ferromagnetic metals in our tests, given their measured structures and orders, it had the measured easy direction for 16 and the anisotropy constant within a factor of two for 10, but another order can reverse its sign. r²SCAN has no unique form for spins that can tilt. On 60 random magnets with small cells, in the DFT code but with smearing, older PAW data and coarser k-meshes, the spin–orbit part in its multicollinear form, which we trust less, differed from the projected form's by a median of 21%, and had the other sign for 6. In the projected form, second variation came within 10% of self-consistent runs for 56 of the 58 of those that had both."}, "notes": ["The anisotropy is for 0 K, and includes the dipolar energy. We haven't tested the orbital moments against measurements.", "The remaining notes are on the crystal's structure and ground state.", "r²SCAN puts the magnetic metals Cr, Fe and Co too low in energy beside many of their compounds, so one that has been made can seem unstable, most of all where that element is among its competing phases.", "r²SCAN can give a metal moments that are too large, or that the real one lacks, and can choose the wrong order."], "caution": "Some of these results are doubtful; see the notes after them.", "values": {"anisotropy_constant_MJ_per_m3": -0.037, "anisotropy_energy_meV_per_magnetic_atom": -0.0097, "easy_plane_at_right_angles_to": "c", "direction_is_clear_of_the_k_point_error": false, "orbital_moments_μB": {"spins along c": {"Fe": 0.053}, "spins along a": {"Fe": 0.035}}}, "structure": {"cell": {"a": 5.898, "c": 4.866}, "sites": [["Mo", "8h", 0.1573, 0.6573, 0], ["Fe", "4a", 0, 0, 0.25]], "relaxed_in": "r²SCAN", "starting_structure": "a calculated one from the Alexandria database"}, "ground_state": {"method": "r²SCAN", "program": "dft", "energy_above_hull_meV_per_atom": 265, "magnetic_order": "antiferromagnetic"}, "notes_on_the_results": {"notes": ["In the calculated order, spins are opposed in all of the Fe–Fe pairs at 2.43 Å. The real crystal's pattern can be another.", "Spin–orbit coupling is added to the collinear state by second variation. In r²SCAN the spin moments within atomic spheres are Fe ±1.53 μB.", "The spins come out lying in the plane at right angles to c. Along c they cost 0.0097 meV per magnetic atom more, so K = −0.037 MJ/m³, to within about 0.053 from the k-points and how they are summed. K is too near its error, so which direction is easier isn't settled.", "In meV per magnetic atom, the energy along a less that along c is made of +0.0231 from spin–orbit coupling in second variation with smearing, −0.0100 from removing the smearing and −0.0229 from the dipolar fields between the atoms (without a sample's shape). Half the change in each element's spin–orbit energy is Mo +0.1703, Fe −0.0965. That splits what two elements cause together equally between them, and would add up to the first part if second order were exact. Here the shares add up to +0.0738, which is far from it, so they are at best a rough guide to which element causes the anisotropy.", "Orbital moments are means over a site's atoms, projected on orthogonalised (Löwdin) atomic orbitals, in second variation, and positive where parallel to the atom's spin.", "The elements' parts add up to far more than the first part, as second order isn't enough, so second variation may be far off a self-consistent result.", "The dipolar part is summed over the spin density of the run without spin–orbit coupling. It leaves out each atom's field on itself, taking an atom to be all the points that lie nearest to it. With touching spheres as the atoms, it would be −0.0220 meV per magnetic atom, in place of −0.0229.", "In its projected form, r²SCAN sees the spin density only along the direction that is being tested, so a tilt of the spins away from that direction has no exchange field.", "By the DFT code's own check, second variation's spin–orbit part may be off even in sign, through terms of higher order in the coupling or too coarse a k-mesh.", "The finest k-mesh has 2,000 points. The directions' energies are summed on it by tetrahedra, which have no smearing but converge more slowly with the k-mesh. The density, the spin and orbital moments and the elements' shares have a Gaussian smearing of 0.1 eV. The PAW data and the cutoff, of 561 eV, are the defaults of the DFT code.", "The remaining notes are on the crystal's structure and ground state.", "Another structure of this formula, one built by analogy with a form of Mo₂Ru, in space group P4_2/mnm, lies 170 meV per atom below the crystal."]}, "run_times": {"this_property": ["r²SCAN single point (12 atoms, 250 k-points, spin-polarised): 32 s on 4 vCPUs (Intel Xeon).", "NumPy and SciPy, dipolar sum over the spin density: 6 s on 4 vCPUs (Intel Xeon).", "r²SCAN single point with force-theorem magnetic anisotropy, continued from the converged state (12 atoms, 250 k-points, 2,000-point k-mesh for the non-self-consistent bands, spin-polarised): 5.5 min on 4 vCPUs (Intel Xeon).", "Together these used 24 vCPU-minutes."]}}